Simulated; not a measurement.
{"formula": "InSnF4", "space_group": "P-1", "property": "electric field gradients and quadrupole couplings", "method": {"name": "r²SCAN", "program": "dft", "known_error": "In our tests on 74 crystals, 83 quadrupole couplings of various elements lay typically 10% from the measured ones, and within 25% four times in five, though small ones can be far off."}, "notes": ["The gradients are for atoms at rest. Vzz is the tensor's principal value of largest size. A coupling is the size of eQVzz/h, for the isotope's tabulated quadrupole moment Q (Stone, IAEA, INDC(NDS)-0833, 2021). A site's number counts its element's sites in the structure's order.", "Spin–orbit coupling is left out, which can move the gradients at and beside In and Sn. In our tests it moved some heavy elements' by next to nothing, and Bi's in Bi₂Se₃ by over half.", "The remaining notes are on the crystal's structure and ground state.", "The gap of a halide in r²SCAN is typically 25 to 35% too narrow, by our tests."], "values": {"sites": {"In": {"Vzz_1e21_V_per_m2": -11.4, "asymmetry": 0.21, "Vzz_axis": "at 34° to its shortest bond (to F)", "isotope": "115In", "quadrupole_coupling_size_MHz": 213, "highest_NQR_line_MHz": 35.4}, "Sn1": {"Vzz_1e21_V_per_m2": -2.83, "asymmetry": 0.6}, "Sn2": {"Vzz_1e21_V_per_m2": -9.33, "asymmetry": 0.14}, "F1": {"Vzz_1e21_V_per_m2": 12.5, "asymmetry": 0.14}, "F2": {"Vzz_1e21_V_per_m2": -5.04, "asymmetry": 0.5}, "F3": {"Vzz_1e21_V_per_m2": 11.6, "asymmetry": 0.14}, "F4": {"Vzz_1e21_V_per_m2": 12.1, "asymmetry": 0.17}}}, "structure": {"cell": {"a": 5.456, "b": 6.202, "c": 7.318, "alpha": 108.04, "beta": 109.9, "gamma": 89.62}, "sites": [["In", "2i", 0.2447, 0.7127, 0.499], ["Sn", "1a", 0, 0, 0], ["Sn", "1e", 0.5, 0.5, 0], ["F", "2i", 0.023, 0.9467, 0.7265], ["F", "2i", 0.1803, 0.4693, 0.6807], ["F", "2i", 0.1921, 0.3083, 0.0917], ["F", "2i", 0.3374, 0.8709, 0.0871]], "relaxed_in": "r²SCAN", "starting_structure": "a calculated one from the Alexandria database"}, "ground_state": {"method": "r²SCAN", "program": "dft", "energy_above_hull_meV_per_atom": 139, "magnetic_order": "none"}, "notes_on_the_results": {"notes": ["By Löwdin's projections, In's p orbital along the axis of Vzz holds 0.33 electrons, and the two across it 0.19 each on average. These counts move charge from anions to cations, so they compare only between sites with like neighbours, and to about 0.03 electron. In our tests an imbalance of under 0.2 electron followed the gradient poorly."]}, "run_times": {"this_property": ["r²SCAN single point with electric field gradients (12 atoms, 180 k-points): 8 s on 16 vCPUs (AMD EPYC).", "r²SCAN single point (12 atoms, 180 k-points): 17 s on 16 vCPUs (Intel Xeon).", "Together these used 6.7 vCPU-minutes."]}}